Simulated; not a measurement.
{"formula": "LiSr3Cd", "space_group": "Cmcm", "property": "plasma frequency and Fermi velocity", "method": {"name": "r²SCAN", "program": "The DFT code and BoltzTraP2 26.3.1", "known_error": "In our tests on 28 metals, its plasma frequencies missed the measured ones by 13% in the median and were mostly too high, most of all in the magnets Fe and FeSn, at 1.7 and 2.6 times the measured."}, "notes": ["BoltzTraP2 interpolated the bands from 1734 irreducible k-points. The sums over the Fermi surface are at 300 K, without spin–orbit coupling. The plasma frequency is Drude's, unscreened. All electrons are taken to have one mean free path λ, which isn't calculated. Correlations that make electrons heavier are left out."], "values": {"plasma_frequency_eV": 3.13, "rms_fermi_velocity_1e5_m_per_s": 3.72, "resistivity_times_mean_free_path_1e-16_ohm_m2": 20.5, "lowest_plasma_frequency_eV": 2.74, "highest_plasma_frequency_eV": 3.32, "resistivity_times_mean_free_path_along_best_axis_1e-16_ohm_m2": 18.4, "resistivity_times_mean_free_path_along_worst_axis_1e-16_ohm_m2": 26.2}, "structure": {"cell": {"a": 5.848, "b": 22.8, "c": 5.852}, "sites": [["Li", "4c", 0, 0.1606, 0.25], ["Sr", "4c", 0, 0.5719, 0.25], ["Sr", "4c", 0, 0.7498, 0.25], ["Sr", "4c", 0, 0.9282, 0.25], ["Cd", "4c", 0, 0.34, 0.25]], "relaxed_in": "r²SCAN", "starting_structure": "a calculated one from the Alexandria database"}, "ground_state": {"method": "r²SCAN", "program": "dft", "energy_above_hull_meV_per_atom": 15, "magnetic_order": "none"}, "notes_on_the_results": {"notes": ["The plasma frequency is 3.32 eV along c, 3.31 along a and 2.74 along b, with a root mean square of 3.13. On their own k-mesh, these sums have 1.06 states per eV and atom at the Fermi level.", "The resistivity times λ is 18.4 × 10⁻¹⁶ Ω m² along a, 18.7 along c and 26.2 along b, with a harmonic mean of 20.5."]}, "run_times": {"this_property": ["r²SCAN single point with band energies, 9 runs (10 atoms, 189 k-points): from 11 s (bands at 112 k-points) to 73 s (bands at 1,734 k-points) on 16 vCPUs (Intel Xeon), summing to 5.0 min.", "BoltzTraP2, band interpolation and Boltzmann transport, 5 runs (10 atoms, 9 bands): from 2 s (50 irreducible k-points) to 14 s (1,734 irreducible k-points) on 4 vCPUs (Intel Xeon), summing to 28 s.", "Together these used 81 vCPU-minutes."]}}